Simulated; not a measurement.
{"formula": "MgNiIrIn", "space_group": "F-43m", "property": "magnetic moments under pressure", "method": {"name": "r²SCAN, from cells of slightly less and more volume with the shape and atoms relaxed, at 0 K", "program": "dft", "known_error": "In our tests of r²SCAN on three strongly magnetic metals, the net moment's fall with pressure was within 12% of the measured one in two of them, but three times too small in YFe₂, and in 29 crystals whose d ln m/d ln V was 1 or more, another meta-GGA found no magnetic order in half, and typically differed by a factor of two in the rest."}, "notes": ["The values leave out spin–orbit coupling.", "The remaining notes are on the crystal's structure and ground state.", "r²SCAN can give a metal moments that are too large, or that the real one lacks, and can choose the wrong order."], "caution": "The crystal's structure or ground state is in some doubt; see the notes after the results.", "structure": {"cell": {"a": 6.25}, "sites": [["Mg", "4a", 0, 0, 0], ["Ni", "4c", 0.25, 0.25, 0.25], ["Ir", "4d", 0.75, 0.75, 0.75], ["In", "4b", 0.5, 0.5, 0.5]], "relaxed_in": "r²SCAN", "starting_structure": "a calculated one from the Alexandria database"}, "values": {"log_moment_slope_with_log_volume": 4.38, "hydrostatic_bulk_modulus_GPa": 143}, "ground_state": {"method": "r²SCAN", "program": "dft", "energy_above_hull_meV_per_atom": 51, "magnetic_order": "antiferromagnetic", "kind_of_order_is_decided_in_this_method": false}, "notes_on_the_results": {"notes": ["With 2% less and more volume (steps of 0.02 in ln V), and the shape and atoms relaxed, in the same magnetic order, the pressure changes by +2.99 and −2.74 GPa, which is a bulk modulus of 143 GPa.", "The integral of the spin density's size, which is 0.20 μB per atom, changes by −9.90% when squeezed and by +7.61% when stretched, so d ln m/d ln V is 4.38.", "The remaining notes are on the crystal's structure and ground state.", "The magnetic order is undecided, since the lowest states are too close to rank with confidence.", "In its magnetic order, a distortion strains the crystal by up to 0.6%, which is averaged out in the structure that is given."]}, "run_times": {"this_property": ["r²SCAN relaxation in a fixed cell, 5 runs (8 atoms, 720 k-points, spin-polarised, 1 step): 9 to 24 s each on 16 vCPUs, summing to 78 s."]}}